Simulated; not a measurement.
{"property": "adsorption energy", "adsorbate": "pyridine", "adsorbate_name": "pyridine", "adsorbate_formula": "C5H5N", "surface": "Ru(0001), with a full layer of H in fcc hollows", "series": ["Adsorption of aromatic rings on Ru(0001), with a full layer of H in fcc hollows, changing the ring", "Adsorption of pyridine on Ru(0001), changing how the surface is ended"], "definition": "The energy of the slab with one adsorbate, less those of the relaxed clean slab and the free adsorbate, so that a negative one means binding. It has no zero-point, thermal or spin–orbit term.", "method": "Plane-wave PAW DFT, with a dipole correction and Gaussian smearing of 0.2 eV, extrapolated to none. r²SCAN+rVV10 relaxed the slabs at a cutoff of 570 eV with a shifted 2×2 mesh, and their energies are single points with a shifted 3×3 mesh. rev-vdW-DF2 and vdW-DF2 each relaxed the lowest structure and its references again, with no search of its own (so a looser form may be lower in it) and with the slab scaled to its own lattice, at 510 eV (570 for vdW-DF2). The free adsorbate is in a box, at Γ with 0.01 eV of smearing, relaxed from a conformer that the learned potential OrbMol chose. The DFT code's cutoffs are the middle of a smooth edge, and its single points have its search for lower electronic states. The slab's runs have no spin.", "slab": "The slab was cut from the bulk crystal, with 4 atomic layers. The lowest 2 are held at the bulk's places. Its cell has 64 Ru and 16 H, and one adsorbate on one side, which is 0.99 per nm².", "search": "The learned potential PET-MAD with D3 and another learned potential proposed poses from 240 starts and 58 further moves. DFT took a few steps in 10 trials, and went on to relax 4. The search was for the whole molecule, and didn't look for its reactions, whose products may lie much lower. Starts were put in contact, so a barrier may lie between the gas and a structure here.", "known_errors": "This sort of face wasn't checked against measurements. On others r²SCAN+rVV10 mostly bound small adsorbates too strongly, with mean errors of 23% for atoms, radicals and CO on bare metals, 31% for other molecules there and 41% on bare conducting compounds. Against the RPA on its own structures, on Cu, Ru, Mo and TiN, r²SCAN+rVV10 bound molecules more strongly by 0.42 eV on average (44%, in 38 cases), and atoms and radicals by 0.45 eV (12%, in 17). rev-vdW-DF2 did so by 21% and 13%. In 70 random cases, two searches that were at least as thorough as this one differed by over 0.05 eV in five (by up to 1.2 eV, or about 50%), and in a sixth only one of them found a minimum with the molecule whole. So a lower structure is missed in a few per cent or more. In 25 cases, 1.3 to 2 times the area moved the energy by 0.02 eV on average (1%), and 0.19 at most. On ten metallic faces two more held layers moved CO's and O's energies by 0.06 eV on average (2%), and by 0.13 at most.", "adsorption_energy_eV": {"r²SCAN+rVV10": -0.54, "rev-vdW-DF2": -0.44, "vdW-DF2": -0.42}, "agreement": "The 3 functionals agree on the sign. They span 0.12 eV, or 22% of r²SCAN+rVV10's value.", "log10_of_the_desorption_rate_per_s": {"about": "Only an estimate, which takes the binding energy for the barrier. Its prefactor of 1e16 per second is assumed, and could be off by two or three powers of ten. Each 0.1 eV of error in the energy is about another, and r²SCAN+rVV10 mostly binds too strongly, so the true rate is probably higher, and may lie outside the range. A reaction may come first.", "150 °C": {"r²SCAN+rVV10": 10, "range_over_the_functionals": [10, 11]}, "300 °C": {"r²SCAN+rVV10": 11, "range_over_the_functionals": [11, 12]}}, "in_r²SCAN+rVV10": {"geometry": {"about": "A bond here is a distance within 0.4 Å of the sum of two covalent radii, or 0.3 Å with H.", "binding": "No atom of it is within bonding distance of the surface, and it has no ordinary hydrogen bond.", "pair_that_comes_nearest_to_a_bond_ang": {"adsorbate N to surface Ru": 3.63}, "height_of_its_lowest_N_over_the_outermost_Ru_ang": 3.62, "largest_move_in_the_slab_but_for_H_ang": {"Ru": 0.0}, "shortest_distance_to_its_periodic_images_ang": 6.49}, "parts_of_the_energy_eV": {"straining_the_slab": 0.0, "straining_the_adsorbate": 0.0, "between_its_periodic_images_without_the_slab": -0.01, "joining_the_two_in_those_shapes": -0.53}, "rVV10's_term_within_the_whole_eV": -0.4, "bader_charges_e": {"net_on_the_adsorbate's_atoms": 0.01}, "dipole_of_the_free_adsorbate_debye": 2.27, "work_function_clean_and_covered_eV": [5.08, 4.85], "d_band_centre_of_the_clean_site_from_the_fermi_level_eV": {"Ru": -1.82}, "other_relaxed_structures": [{"binding": "Its N is near enough to the surface's Ru for a long or partial bond.", "closest_bonds": ["adsorbate N (which had bonds to 2 C) to surface Ru (which had 3 H among its neighbours), 2.65 Å"], "energy_from_the_same_zero_eV": -0.5}], "structure": {"about": "In Å, from the slab's nearest atom, with z along the outward normal.", "cell_ang": [[10.788, 0.0, 0.0], [-5.394, 9.343, 0.0], [0.0, 0.0, 28.0]], "adsorbate": ["C 3.95 -0.83 2.80", "C 3.99 0.56 2.75", "C 2.79 1.26 2.64", "N 1.60 0.67 2.59", "C 1.57 -0.66 2.64", "C 2.71 -1.45 2.75", "H 4.86 -1.41 2.87", "H 4.93 1.09 2.78", "H 2.80 2.35 2.59", "H 0.58 -1.12 2.58", "H 2.62 -2.53 2.77"], "nearest_atoms_of_the_slab": ["H 0.00 0.00 0.00", "H 4.06 2.35 0.00", "H 2.72 0.00 -0.01", "H 1.36 2.36 0.00", "H 1.35 -2.34 0.00", "H 5.42 0.00 0.00", "H 4.07 -2.33 0.00", "H -1.33 -2.33 0.00", "H 2.71 4.68 0.00", "H 2.71 -4.66 0.01", "H 6.75 2.34 0.01", "H 6.76 -2.33 0.00", "Ru 1.36 0.79 -1.03", "Ru 0.01 -1.55 -1.03", "Ru 2.71 3.12 -1.03", "Ru 2.71 -1.55 -1.03", "Ru 4.06 0.79 -1.03"]}}, "as_the_other_functionals_relaxed_it": {"rev-vdW-DF2": {"lattice_longer_by_percent": 0.5, "distance_from_its_N_to_Ru_ang": 3.73}, "vdW-DF2": {"lattice_longer_by_percent": 3.6, "distance_from_its_C_to_Ru_ang": 4.0}}, "orbital_levels_from_the_vacuum_eV": {"about": "An empty level within 1.2 eV of the vacuum is left out.", "r²SCAN+rVV10": {"free_adsorbate": {"highest_filled": -6.22, "lowest_empty": -1.66}}}, "runs_below": "They are those on the slab with its adsorbate, and any that ran out of memory. The references' had like inputs, and are left out with their warnings. The first steps were stopped after six on purpose, which the DFT code can call a failure.", "run_times": ["relaxations with a learned potential, and not DFT (91 atoms): 25 s on one shared H100.", "search for poses with the learned potential PET-MAD-S 1.6.0 and D3 (91 atoms): 828 s on 16 vCPUs (Intel Xeon).", "r²SCAN+rVV10 first steps from several poses in the DFT code, 3 runs (91 atoms): 483 to 1,196 s each on 8 vCPUs (AMD EPYC).", "r²SCAN+rVV10 relaxation, 4 runs (91 atoms): 100 to 491 s each on 8 vCPUs (AMD EPYC).", "r²SCAN+rVV10 single point, 3 runs (91 atoms): 360 to 484 s each on 8 vCPUs (AMD EPYC).", "rev-vdW-DF2 relaxation (91 atoms): 900 s on 8 vCPUs (AMD EPYC).", "rev-vdW-DF2 single point (91 atoms): 158 s on 8 vCPUs (AMD EPYC).", "vdW-DF2 relaxation (91 atoms): 1,203 s on 8 vCPUs (AMD EPYC).", "vdW-DF2 single point (91 atoms): 163 s on 8 vCPUs (AMD EPYC)."]}